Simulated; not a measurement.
{"formula": "FeIr2Al4", "space_group": "R-3m", "property": "orbital make-up of the electronic states", "method": {"name": "r²SCAN, with Löwdin's projections of the states", "program": "our DFT code", "known_error": "In our tests on 61 crystals, our DFT code and VASP agreed within 0.05 eV on a centre and 1 point on a share nine times in ten, but another choice of orbitals often changes a share by 10 to 60% of itself, and typically moves a centre by 0.1 eV, or by 0.3 for an early metal's d and 0.7 for a metal's p."}, "notes": ["Our DFT code projects the states on free atoms' orbitals, made orthogonal by Löwdin's method, and our own script averages over energy, so counts and shares are approximate.", "A shell's centre is the mean energy of the middle 80% of its filled states, over all its element's atoms, and its marks are the means around their 10% and 90% points. Its count includes its share of the bonds, so a formally empty shell has one too.", "Energies are from the Fermi level, and states are counted down to −12 eV, or −17 for Al 3p. A shell may have gaps between its marks, so its centre is a mean and needn't be a level. Weight in a distant band can pull a mark far out, and the centre too.", "Densities of states are of both spins, and are converged to about 5%, except beside narrow peaks and in dips. Those at the Fermi level are averaged over about 0.1 eV, so beside a steep edge they take in its tail.", "The rest of the states lies in shells that aren't named, such as most elements' outer s, or in no orbital, as between the atoms. Most metals' empty p shells aren't projected on, so their neighbours' counts and shares take in part of that weight.", "These states are calculated without spin–orbit coupling, which would split Ir 5d.", "The remaining notes are on the crystal's structure and ground state.", "r²SCAN puts the magnetic metals Cr, Fe and Co too low in energy beside many of their compounds, so one that has been made can seem unstable, most of all where that element is among its competing phases.", "r²SCAN can give a metal moments that are too large, or that the real one lacks, and can choose the wrong order."], "structure": {"cell": {"a": 4.229, "c": 19.833}, "sites": [["Fe", "3a", 0, 0, 0], ["Ir", "6c", 0, 0, 0.2565], ["Al", "6c", 0, 0, 0.1298], ["Al", "6c", 0, 0, 0.3878]], "relaxed_in": "r²SCAN", "starting_structure": "a calculated one from the Alexandria database"}, "values": {"filled_shells": {"Fe 3d": {"electrons_per_atom": 6.8, "centre_eV": -2.7, "lower_mark_eV": -5.0, "upper_mark_eV": -0.6}, "Ir 5d": {"electrons_per_atom": 8.3, "centre_eV": -3.39, "lower_mark_eV": -5.6, "upper_mark_eV": -1.5}, "Al 3p": {"electrons_per_atom": 2.2, "centre_eV": -4.17, "lower_mark_eV": -8.1, "upper_mark_eV": -0.9}}, "states_at_the_fermi_level_per_eV_per_atom": 0.35, "mean_states_per_eV_per_atom_in_ranges_from_the_fermi_level": {"−1.5 to 0 eV": 0.49, "−0.3 to 0 eV": 0.41, "0 to 0.3 eV": 0.31, "0 to 1.5 eV": 0.41}, "shares_at_the_fermi_level_percent": {"Fe 3d": 39, "Al 3p": 28, "Ir 5d": 21, "the rest": 11}, "states_at_the_fermi_level_per_eV_per_atom_of_its_element": {"Fe 3d": 0.96, "Ir 5d": 0.26, "Al 3p": 0.17}}, "ground_state": {"method": "r²SCAN", "program": "our DFT code", "energy_above_hull_meV_per_atom": 23, "magnetic_order": "ferromagnetic"}, "notes_on_the_results": {"notes": ["Within 1.5 eV of the Fermi level the density of states, per eV and atom and averaged over about 0.1 eV, is highest (0.68) at +1.00 eV. It stays above half of that from +0.78 to +1.33 eV. Within 1.5 eV of the Fermi level it is lowest (0.28) at the upper end of that range."]}, "run_times": {"this_property": ["Our DFT code, r²SCAN single point with density of states, 2 runs (7 atoms, 18×18×18 k-mesh for the density of states, spin-polarised): 28 s (10×10×10 k-mesh) and 56 s (15×15×15 k-mesh) on 16 vCPUs (AMD EPYC)."]}}